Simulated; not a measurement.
{"formula": "TaVWMo", "space_group": "F-43m", "property": "optical response and colour of a metal", "method": {"name": "r²SCAN", "program": "dft", "known_error": "In our tests on 21 metals, its reflectance near 633 nm missed the measured one by 4 percentage points in the median, but by 19 to 28 in copper, TiN and AuAl₂, and in an earlier test by 38 in VN."}, "notes": ["The spectrum is that of independent particles, without local fields or spin–orbit coupling. The free electrons' damping isn't calculated, but taken as 0.1 eV. The transitions between bands are smeared by 0.1 eV, and their lifetimes, which would smooth peaks and dips, are left out.", "A reflectance is a flat surface's at normal incidence, and the colour is that of its mirror reflection in daylight. They and ε are means over polarisations. The film is free-standing and has that mean ε, and the sunlight is AM1.5G. The sphere is far smaller than the wavelength, and a value for a range is a mean over photon energy.", "The lowest plasmon is taken as the first energy at which ε₁ rises through zero with an ε₂ under 2, or under 5 if that zero is sharp. The strongest peak of energy loss can lie far higher. Over 8 eV ε₁ often grazes zero, so the plasmon can be many eV wide, and another zero could have counted. Its energy hasn't been tested against measurement."], "structure": {"cell": {"a": 6.301}, "sites": [["Ta", "4a", 0, 0, 0], ["V", "4c", 0.25, 0.25, 0.25], ["W", "4d", 0.75, 0.75, 0.75], ["Mo", "4b", 0.5, 0.5, 0.5]], "relaxed_in": "r²SCAN", "starting_structure": "a calculated one from the Open Quantum Materials Database"}, "values": {"unscreened_plasma_energy_of_free_electrons_eV": 7.48, "lowest_plasmon_eV": 11.14, "interband_onset_eV": null, "reflectance_percent": {"450 nm": 57, "550 nm": 57, "633 nm": 58, "650 nm": 57}, "permittivity_at_633_nm": {"ε1": 1.1, "ε2": 27}, "interband_ε2": {"0.5 eV": 50, "0.75 eV": 27, "1 eV": 22, "1.25 eV": 26, "1.5 eV": 28, "2 eV": 27, "3 eV": 20, "5 eV": 18}, "colour_CIELAB": {"L*": 81, "a*": 0, "b*": 0, "C*": 1}, "sunlight_absorbed_by_an_opaque_piece_percent": 35, "daylight_through_a_10_nm_film_percent": 16, "absorption_of_a_small_sphere_in_water_um2_per_um3": {"400 to 700 nm": 11, "700 to 1350 nm": 4.6}, "mean_interband_ε2_from_800_to_2500_nm": 28}, "ground_state": {"method": "r²SCAN", "program": "dft", "energy_above_hull_meV_per_atom": 91, "magnetic_order": "none"}, "notes_on_the_results": {"notes": ["The mean ε₁ first rises through zero at 1.79 eV, but with an ε₂ of 25 that is too damped to count as a plasmon. The lowest zero that is sharp, or has little loss, is the plasmon at 11.14 eV.", "Up to 8 eV, the mean ε₂ of the transitions between bands has a local peak of 29 at 1.4 eV. It is already over 1 at 0.3 eV, the lowest energy that is looked at, so no onset is given. A clear window, in which it stays under 1 just above the plasmon, is looked for only where the plasmon lies under 5 eV.", "The absorption of a small sphere of it in water has no strong, clear peak between 0.5 and 5 eV, but rises to 28 μm² per μm³ by 5 eV. The sphere's plasmon needs ε₁ near −3.5 and a small ε₂."]}, "run_times": {"this_property": ["r²SCAN single point with independent-particle optics (4 atoms, 1,024 k-points, 68 bands, k·p interpolation between the k-points): 14 s on 4 vCPUs (AMD EPYC)."]}}